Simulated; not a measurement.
{"formula": "ZnSnO3", "space_group": "R-3c", "property": "Seebeck coefficient against doping and temperature", "of": {"carriers": "holes"}, "method": {"name": "Boltzmann equation at a constant relaxation time, on HSE06's bands with spin–orbit coupling", "program": "The DFT code and BoltzTraP2 26.3.1", "known_error": "In our only tests with gaps over 1 eV in r²SCAN, on three oxides and TiCoSb, whose gaps reach 2.2 eV, it fell short of all 14 measured coefficients, typically by a third. Our tests had bands that were fitted to HSE06's levels at fewer k-points."}, "notes": ["Each mass is that of one parabolic band with as many holes and the same conductivity or Seebeck coefficient.", "The values without an axis are for grains of all orientations side by side.", "While one sign of carrier conducts, the coefficient depends on how the relaxation time changes with energy, and not on its length. The second set of values has scattering in proportion to the density of states, which in doped crystals missed measurements by more, nearly always falling short, and sometimes had the wrong sign.", "Doping only moves the Fermi level in the static crystal's bands, which is crude at 10²¹ per cm³. Phonon drag and polarons are left out, and whether the crystal can be so doped or so heated isn't calculated.", "The remaining notes are on the crystal's structure and ground state.", "The gap of an oxide of Zn, Cd, In or tetravalent Sn in r²SCAN is often half the real one."], "caution": "Some of these results are doubtful; see the notes after them.", "structure": {"cell": {"a": 5.306, "c": 14.04}, "sites": [["Zn", "6a", 0, 0, 0.25], ["Sn", "6b", 0, 0, 0], ["O", "18e", 0.3611, 0, 0.25]], "relaxed_in": "r²SCAN", "starting_structure": "a calculated one from the Open Quantum Materials Database"}, "values": {"net_doping_per_cm3": [1e+18, 1e+19, 1e+20, 1e+21], "seebeck_coefficient_microvolt_per_K": {"300 K": [733, 535, 337, 146], "600 K": [808, 610, 412, 217], "900 K": [856, 658, 460, 264]}, "seebeck_coefficient_with_scattering_by_density_of_states_microvolt_per_K": {"300 K": [695, 497, 301, 114], "600 K": [762, 564, 366, 170], "900 K": [803, 605, 407, 210]}, "seebeck_coefficient_by_axis_microvolt_per_K": {"a": {"300 K": [733, 534, 336, 146], "600 K": [806, 608, 410, 215], "900 K": [853, 654, 456, 260]}, "c": {"300 K": [738, 540, 342, 152], "600 K": [823, 624, 426, 233], "900 K": [882, 684, 486, 292]}}, "conductivity_over_relaxation_time_1e18_per_ohm_m_s": {"300 K": [0.01, 0.1, 1.0, 11], "600 K": [0.0097, 0.096, 0.96, 9.4], "900 K": [0.008, 0.08, 0.8, 7.7]}, "conductivity_over_relaxation_time_by_axis_1e18_per_ohm_m_s": {"a": {"300 K": [0.014, 0.14, 1.4, 14], "600 K": [0.013, 0.13, 1.3, 13], "900 K": [0.011, 0.11, 1.1, 10]}, "c": {"300 K": [0.0031, 0.031, 0.32, 3.3], "600 K": [0.0031, 0.031, 0.31, 3.1], "900 K": [0.0029, 0.029, 0.28, 2.8]}}, "fermi_level_below_the_valence_band_top_eV": {"300 K": [-0.15, -0.09, -0.03, 0.05], "600 K": [-0.36, -0.24, -0.12, 0.01], "900 K": [-0.6, -0.42, -0.24, -0.05]}, "conductivity_mass_in_electron_masses": {"300 K": [2.7, 2.7, 2.7, 2.6], "600 K": [2.9, 2.9, 2.9, 3.0], "900 K": [3.5, 3.5, 3.5, 3.7]}, "seebeck_mass_in_electron_masses": {"300 K": [6.4, 6.4, 6.3, 5.9], "600 K": [5.7, 5.7, 5.7, 5.6], "900 K": [5.5, 5.5, 5.5, 5.5]}, "highest_power_factor_over_relaxation_time_1e10_W_per_m_K2_s": {"300 K": 23, "600 K": 44, "900 K": 54}, "doping_at_that_power_factor_per_cm3": {"300 K": 9e+20, "600 K": 1e+21, "900 K": 1e+21}, "seebeck_coefficient_at_that_power_factor_microvolt_per_K": {"300 K": 155, "600 K": 217, "900 K": 264}, "gap_of_these_bands_eV": 3.15}, "ground_state": {"method": "r²SCAN", "program": "dft", "energy_above_hull_meV_per_atom": 50, "magnetic_order": "none"}, "notes_on_the_results": {"notes": ["HSE06's levels were calculated at every k-point. A rough fit to them, from r²SCAN's bands, served only to choose the first of those k-points.", "The bands have a gap of 3.15 eV, against a gap of 2.00 eV in r²SCAN with spin–orbit coupling.", "Within 0.3 eV of their top, the valence bands have maxima at Γ (one valley), at Γ (one valley, 0.01 eV lower), at the zone-boundary point k = (0, 0, 1.5) (one valley, shared by 2 bands, 0.16 eV lower) and at Γ (one valley, 0.27 eV lower). Here k is in the reciprocal axes of the conventional cell. Valleys with a barrier of under 15 meV between them count as one. Where two bands cross, the interpolation can make the crossing look like a valley.", "The sums count the calculated bands' states within 1.2 eV of the band edges, with BoltzTraP2's limit on the Fermi function's argument (fd._FD_XMAX) set to 60. For the second set, our script finds the mean squared velocity at each energy in bins of 0.005 meV, on up to eight randomly shifted k-meshes.", "BoltzTraP2 interpolated the bands from 114 k-points that symmetry leaves distinct, and misses further points near the edges by about 1 meV. As a check, the sums were repeated with those further points in the interpolation, with other random shifts. That changes the given tables of Seebeck coefficients and conductivities by 1% or less, with a coefficient's size taken as at least 86 μV/K and at most 500.", "The highest power factor is sought among the dopings of 10¹⁷ to 10²¹ per cm³ that give the coefficient the carriers' own sign, and leave the Fermi level within 0.5 eV of the gap. At 600 and 900 K it is still rising at one of those limits.", "The remaining notes are on the crystal's structure and ground state.", "Another structure of this formula, one from the Materials Project in space group R3c, lies 18 meV per atom below the crystal."]}, "run_times": {"this_property": ["r²SCAN+SOC single point with band energies, 3 runs (10 atoms, 108 k-points): from 7 s (bands at 44 k-points) to 13 s (bands at 72 k-points) on 16 vCPUs (Intel Xeon), summing to 29 s.", "r²SCAN+SOC single point with band energies, 2 runs (10 atoms, 108 k-points): 9 s (bands at 10 k-points) and 15 s (bands at 5 k-points) on 4 vCPUs (Intel Xeon).", "Gaussian-process model of a hybrid's correction to the bands, 3 runs: 1 to 2 s each on 4 vCPUs (Intel Xeon), summing to 4 s.", "HSE06+SOC single point with band energies, 2 runs (10 atoms, 50 k-points, light settings): 1.8 min (bands at 14 k-points) and 2.5 min (bands at 18 k-points) on 16 vCPUs (Intel Xeon).", "HSE06+SOC single point with band energies, 2 runs (10 atoms, 50 k-points, light settings): 96 s (bands at 4 k-points) and 11 min (bands at 134 k-points) on 16 vCPUs (Intel Xeon).", "BoltzTraP2, band interpolation and Boltzmann transport, 2 runs (10 atoms, 10 bands): 21 s (114 irreducible k-points) and 24 s (138 irreducible k-points) on 4 vCPUs (AMD EPYC).", "BoltzTraP2, band interpolation and search for valleys (10 atoms, 10 bands, 114 irreducible k-points): 3 s on 4 vCPUs (AMD EPYC).", "Together these used 4.6 vCPU-hours."]}}